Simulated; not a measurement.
{"fragment": "Al(CH3CH(CH2)CH3)I", "formula": "AlC4H9I", "abbreviations": {"CH3CH(CH2)CH3": "isobutyl, C4H9"}, "face": "Al₃Sc(111)", "about": "Part of a network of reactions for the thermal atomic layer deposition of Al3Sc on itself. The slab was cut from the crystal at rev-vdW-DF2's lattice (a = 4.094 Å), and is 7.3 Å thick, with its lowest 50% of atoms held and Al and Sc outermost. In rev-vdW-DF2 it had the lowest surface energy of 9 endings of 5 low-index faces that aren't polar, each in its smallest cell, at chemical potentials midway between those of the film's equilibria with its two neighbouring solids. In rev-vdW-DF2's tests of this slab with Cl, CO and an adatom, a finer k-mesh than the energies' moved an energy of adsorption by up to 0.03 eV (2.3%), a wider cell (where the site was the same) by 0.04 eV (2.8%), and more held layers by 0.11 eV (7.6%), where the percentages are of those energies' mean size.", "method": "Plane-wave PAW DFT. rev-vdW-DF2 made the structures and vibrations, from starts that learned potentials proposed, and r²SCAN+rVV10, optB88-vdW and RPBE are single points on those structures. optB88-vdW is close kin to rev-vdW-DF2, so their agreement shows little, and RPBE has no dispersion, so it binds large fragments too weakly. A star marks what is adsorbed. Each fragment is alone in its cell on a clean face, where a film that grows is crowded and rough. Energies are electronic, with no zero-point energy unless they say so. The slab is Al48Sc16, with its lowest 32 atoms held, in a cell of 1.16 nm² by 25 Å, with a dipole correction. Its k-mesh is 2×2 shifted for structures and 3×3 shifted for energies, which are extrapolated from a Gaussian smearing of 0.2 eV. Each energy had a search for lower electronic states. rev-vdW-DF2's also tested for a magnet, and the other methods have spin only where it found one. Free molecules and solids were relaxed in rev-vdW-DF2 too, in cells and meshes of their own, and each method has one cutoff for them and the slab. Atoms count as bonded within 1.22 times the sum of their covalent radii plus 0.1 Å, and hollows of different stacking aren't told apart. Wavenumbers are with the slab held still, so by the reduced mass the stretch of a bond to one of its atoms is too low, by up to about half where that atom is much the lighter.", "search": "The learned potential PET-MAD relaxed 112 starts, which were made by docking it at random sites. It then tried 96 changes to the lowest. Another learned potential relaxed 144 more starts. DFT relaxed 5 of the proposed structures.", "known_errors": ["Against 9 binding energies of H, O and small molecules on Ru, Rh and Ir, derived from measurements, the mean absolute error was 0.33 eV (29% of the mean size) in rev-vdW-DF2, 0.49 (43%) in r²SCAN+rVV10, 0.33 (29%) in optB88-vdW and 0.29 (25%) in RPBE. In rev-vdW-DF2, all of them were too strong. RPBE's error is mostly that of NH₃ and two alkanes, which it binds too weakly or not at all. In rev-vdW-DF2, 7 differences between them of over 0.2 eV (0.61 on average) were 25% off, and 100% had the right sign. So rev-vdW-DF2 missed our pass mark (0.2 eV and 25%, with differences under 50% off and 85% right in sign). Trends between faces are barely tested. No measured case had a halogen, a precursor or a large ligand, or was on Mo or a compound.", "In all 26 whole reactions that were checked against tabulated enthalpies (of metal halides, carbonyls and RuO₄), all four methods put the way from the gaseous precursor to the film too far uphill, by a mean 1.6 to 1.9 eV a molecule (47% to 57% of the mean size). Their spread doesn't show this error, and how it's shared among the steps is unknown.", "A random 75 early fragments were searched again, about three times as hard and from another seed. In rev-vdW-DF2 that found a state over 0.1 eV lower (3% of a mean formation energy) in 6 of them, by at most 0.8 eV. The larger ones among them had had about 50 to 65 starts on PET-MAD, where later ones have 112."], "first_starts_that_became_something_else_on_PET-MAD": {"Al(CH3CH(CH2)CH3)* + I*": 18}, "formation_energy_eV": {"reaction": "Al(solid) + 4 CH4(g) + HI(g) → Al(CH3CH(CH2)CH3)I* + 4 H2(g)", "rev-vdW-DF2": -0.04, "r²SCAN+rVV10": 0.18, "optB88-vdW": -0.25, "RPBE": 1.5, "range": "1.75 eV, 355% of their mean size (0.43 eV without RPBE)", "signs": "differ"}, "in_rev-vdW-DF2": {"bonded": "Al to 2 Al and 1 Sc; I to 1 Sc", "bonds_to_the_slab_Å": {"Al1–Al(s)": [2.63, 2.66], "Al1–Sc(s)": [3.08], "I15–Sc(s)": [2.97]}, "own_bonds_Å": {"Al1–C2": 1.99, "C2–C5": 1.54, "C5–C7": 1.53, "C5–C11": 1.53, "Al1–I15": 2.73}, "bader_charge_e": -0.42, "bader_charges_e": {"Al1": 1.01, "C2": -0.66, "C5": 0.08, "C7": -0.01, "C11": 0.03, "I15": -0.7}, "work_function_eV": {"clean": 4.43, "with_it": 4.3}, "d_band_centre_of_the_bonded_atoms_when_clean_eV": 1.95, "largest_move_of_a_slab_atom_Å": 0.21, "wavenumbers_cm-1": "23 35 40 55 77 90 111 128 159 182 234 249 289 338 378 413 614 624 800 876 934 936 991 1043 1136 1145 1178 1292 1298 1318 1358 1382 1421 1438 1444 1459 2799 2846 2902 2928 2939 2944 2978 2989 3003", "poses_and_their_eV_above_it_on_the_structures_mesh": [["Al to 2 Al and 1 Sc; I to 1 Sc", 0.0], ["Al to 2 Al and 1 Sc; I to 1 Sc", 0.02]], "structure_Å": "Al1 0.00 0.00 2.01; C2 0.29 -1.14 3.62; H3 -0.70 -1.20 4.11; H4 0.92 -0.55 4.31; C5 0.87 -2.54 3.44; H6 0.31 -3.06 2.63; C7 2.34 -2.50 3.02; H8 2.98 -2.08 3.82; H9 2.73 -3.50 2.77; H10 2.48 -1.80 2.16; C11 0.72 -3.39 4.71; H12 1.25 -2.93 5.55; H13 1.12 -4.41 4.56; H14 -0.34 -3.49 4.99; I15 -0.21 2.54 2.98; Sc(s) -0.08 2.34 0.01; Al(s) -1.63 -0.14 -0.09; Al(s) 1.47 -0.10 -0.17"}, "run_times": ["a search for a fragment's poses with the learned potential PET-MAD (79 atoms): 951 s on 16 vCPUs (Intel Xeon).", "relaxations with a learned potential, and not DFT (79 atoms): 27 s on one shared H100.", "rev-vdW-DF2 relaxation of a slab, 6 runs (64 to 79 atoms): 17 to 254 s each on 16 vCPUs (AMD EPYC, Intel Xeon).", "rev-vdW-DF2 single point on a slab, with a search for lower electronic states, 3 runs (64 to 79 atoms): 14 to 232 s each on 16 vCPUs (AMD EPYC, Intel Xeon).", "r²SCAN+rVV10 single point on a slab, with a search for lower electronic states, 2 runs (64 to 79 atoms): 59 to 66 s each on 16 vCPUs (AMD EPYC).", "optB88-vdW single point on a slab, with a search for lower electronic states, 2 runs (64 to 79 atoms): 23 to 39 s each on 16 vCPUs (AMD EPYC).", "RPBE single point on a slab, with a search for lower electronic states, 2 runs (64 to 79 atoms): 12 to 21 s each on 16 vCPUs (AMD EPYC).", "rev-vdW-DF2 force constants of an adsorbate by finite differences in the DFT code, 3 runs (79 atoms): 341 to 590 s each on 16 vCPUs (AMD EPYC, Intel Xeon)."]}